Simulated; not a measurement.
{"formula": "CdSiP2", "space_group": "I-42d", "property": "sound speeds, the Debye temperature, and rough estimates of the thermal conductivity", "method": {"name": "Christoffel's equation for sound, starting from the crystal as relaxed in PBEsol", "program": "dft", "run_in": "PBEsol", "by_quantity": ["Debye temperature, longitudinal speed of sound, transverse speed of sound: PBEsol, from the elastic constants"], "in_general": "The elastic constants, from strained cells in the ground state's own method, give the speeds and the Debye temperature. Cahill's model gives the conductivity of a glass, and Slack's formula a rough one for the crystal, with no scattering calculated and the anharmonicity guessed from Poisson's ratio. In our test on 51 measured crystals, with r²SCAN's elastic constants, Slack's was typically off by a factor of 2.6, either way. The ground state's own program gives the stresses. Our own scripts fit the elastic constants to them, and apply the published formulas."}, "values": {"longitudinal_sound_speed_of_a_polycrystal_in_km/s": 5.83, "shear_sound_speed_of_a_polycrystal_in_km/s": 3.17, "Debye_mean_of_the_sound_speeds_in_km/s": 3.51, "highest_sound_speed_in_any_direction_in_km/s": 6.2, "lowest_sound_speed_in_any_direction_in_km/s": 2.47, "acoustic_impedance_of_a_polycrystal_in_MRayl": 23.4, "Debye_temperature_from_the_elastic_constants_in_K": 379, "least_lattice_thermal_conductivity_at_300_K_by_Cahill's_model_in_W/(m_K)": 0.8, "lattice_thermal_conductivity_at_300_K_by_Slack's_formula_in_W/(m_K)": 6.7}, "structure": {"cell": {"a": 5.644, "c": 10.497}, "sites": [["Cd", "4a", 0, 0, 0], ["Si", "4b", 0, 0, 0.5], ["P", "8d", 0.2927, 0.25, 0.125]], "relaxed_in": "PBEsol", "starting_structure": "a calculated one from the Open Quantum Materials Database"}, "notes_on_the_results": {"notes": ["Sound, from the elastic constants by the DFT code's PBEsol: in a polycrystal 5.83 km/s lengthwise and 3.17 in shear, from a bulk modulus of 82.9 GPa, a shear modulus of 40.4 GPa and a density of 4.02 g/cm³. Its acoustic impedance is 23.4 MRayl.", "The three waves' speeds in km/s are 5.55, 3.68 and 3.61 along a; 5.20, 3.68 and 3.68 along c. Over all directions they range from 2.47 to 6.20.", "Debye temperature: 379 K, from a mean speed of 3.51 km/s, which is over the single crystal's directions and weights the slowest waves most.", "Cahill's model gives 0.80 W/(m K) at 300 K for the conductivity that its lattice would have as a glass, which is roughly the least that it could have.", "Slack's formula gives 6.7 W/(m K) at 300 K, for 8 atoms in the primitive cell and a Grüneisen parameter of 1.71, which is only guessed from Poisson's ratio, 0.29. No scattering of phonons was calculated."]}, "run_times": {"this_calculation": ["PBEsol relaxation in a fixed cell for the elastic constants, 5 runs (8 atoms, 5×5×5 k-mesh): from 5 s (1 step) to 40 s (5 steps) on 4 vCPUs, summing to 2.1 min."]}}